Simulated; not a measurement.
{"formula": "Zn2GeSiN4", "space_group": "I-42m", "property": "lattice thermal conductivity", "of": {"temperature_K": 300}, "method": {"name": "the phonons' Boltzmann equation with three-phonon, four-phonon and isotope scattering, and wave-like tunnelling between branches, on forces from r²SCAN", "program": "The DFT code, phono3py 4.13 and FourPhonon 1.3, with our own scripts for the force constants", "known_error": "In our test of r²SCAN near 300 K on 44 crystals that are bonded in three dimensions, it lay typically 13% above single crystals' measured values and 50% above polycrystals', and one in ten was off by a factor of 2."}, "notes": ["Ge and Si are ordered here on sites with like surroundings, over which a real sample may mix them at random. The conductivity is the ordered model's. Scattering by disorder is left out, so the disordered alloy's may be several times lower, above all where it mixes unlike masses.", "The conductivity is a mean over directions, for the perfect lattice as it is at 0 K, whether or not that survives to this temperature.", "The force constants were fitted to the forces in 140 randomly displaced supercells, with Born charges found by perturbation theory with r²SCAN.", "The strongest bonds set the cubic forces' share, which says little of a loosely held atom.", "The carriers' medians are weighted by the heat that each mode carries, and that of the free path needn't be the product of the other two. These medians follow whichever modes still carry the heat, so more scattering can raise them.", "Branches are counted from the lowest at each wavevector.", "The phonons' mesh has 1,210 wavevectors, and a listed mode's share of the heat is that of all its equivalent wavevectors together. The modes nearest Γ also stand for the longer waves that the mesh misses, so their shares, and those of the lowest frequencies, depend on the mesh.", "The grains' walls are taken to scatter every phonon. The values by axis within one grain include tunnelling.", "Wavevectors q are in the reciprocal axes of the conventional cell.", "The remaining notes are on the crystal's structure and ground state.", "The gap in r²SCAN is typically 20 to 30% too narrow, by our tests."], "caution": "The crystal's structure or ground state is in some doubt; see the notes after the results.", "structure": {"cell": {"a": 4.309, "c": 9.227}, "sites": [["Zn", "4d", 0, 0.5, 0.25], ["Ge", "2a", 0, 0, 0], ["Si", "2b", 0, 0, 0.5], ["N", "8i", 0.2383, 0.2383, 0.3919]], "relaxed_in": "r²SCAN", "starting_structure": "a calculated one from the Alexandria database"}, "values": {"conductivity_W_per_m_K": 60, "conductivity_by_axis_W_per_m_K": {"a": 61, "b": 61, "c": 58}, "isotopically_pure_conductivity_W_per_m_K": 68, "conductivity_in_100_nm_grains_W_per_m_K": 18, "conductivity_by_axis_within_one_100_nm_grain_W_per_m_K": {"a": 20, "b": 20, "c": 14}, "frequency_below_which_heat_is_carried_in_100_nm_grains_cm-1": {"50%": 120, "90%": 234}, "percent_of_heat_by_the_lowest_three_branches_in_100_nm_grains": 74, "lattice_thermal_diffusivity_mm2_per_s": 23, "isochoric_heat_capacity_MJ_per_m3_K": 2.59, "heat_carriers": {"median_free_path_nm": 300, "median_speed_km_per_s": 4.4, "median_lifetime_ps": 72, "percent_of_heat_capacity_that_carries_half_the_heat": 0.75}, "frequency_below_which_heat_is_carried_cm-1": {"50%": 81, "90%": 160}, "percent_of_heat_by_frequency_cm-1": {"0 to 50": 17, "50 to 75": 26, "75 to 100": 21, "100 to 125": 17, "125 to 150": 8, "150 to 175": 3, "175 to 200": 1, "200 to 225": 3, "over 225": 4}, "percent_of_heat_by_branch": {"1": 36, "2": 27, "3": 27, "4": 1, "5": 1, "6": 0, "7 to 24": 8}, "modes_that_carry_the_most_heat": [{"branch": 3, "at": "q = (1/11, 0, 0)", "equivalent_wavevectors": 4, "frequency_cm-1": 51, "speed_km_per_s": 7.1, "lifetime_ps": 250, "percent_of_heat": 6.0}, {"branch": 3, "at": "q = (1/11, 0, 1/5)", "equivalent_wavevectors": 8, "frequency_cm-1": 81, "speed_km_per_s": 7.7, "lifetime_ps": 97, "percent_of_heat": 4.7}, {"branch": 2, "at": "q = (1/11, 0, 0)", "equivalent_wavevectors": 4, "frequency_cm-1": 37, "speed_km_per_s": 5.1, "lifetime_ps": 300, "percent_of_heat": 3.7}, {"branch": 3, "at": "q = (0, 0, 1/5)", "equivalent_wavevectors": 2, "frequency_cm-1": 54, "speed_km_per_s": 7.4, "lifetime_ps": 260, "percent_of_heat": 3.5}, {"branch": 1, "at": "q = (1/11, 0, 0)", "equivalent_wavevectors": 4, "frequency_cm-1": 36, "speed_km_per_s": 5.0, "lifetime_ps": 230, "percent_of_heat": 2.8}, {"branch": 1, "at": "q = (1/11, 0, 1/5)", "equivalent_wavevectors": 8, "frequency_cm-1": 37, "speed_km_per_s": 3.6, "lifetime_ps": 260, "percent_of_heat": 2.8}, {"branch": 1, "at": "q = (0, 0, 1/5)", "equivalent_wavevectors": 2, "frequency_cm-1": 35, "speed_km_per_s": 4.8, "lifetime_ps": 380, "percent_of_heat": 2.2}, {"branch": 2, "at": "q = (0, 0, 1/5)", "equivalent_wavevectors": 2, "frequency_cm-1": 35, "speed_km_per_s": 4.8, "lifetime_ps": 380, "percent_of_heat": 2.2}], "heat_capacity_weighted_anharmonic_linewidth_percent_of_frequency": 0.55, "cubic_forces_at_classical_thermal_displacements_percent_of_harmonic": 13, "four_phonon_percent_of_heat_carrying_phonons_scattering": 3, "tunnelling_percent_of_conductivity": 0}, "ground_state": {"method": "r²SCAN", "program": "dft", "energy_above_hull_meV_per_atom": 73, "magnetic_order": "none"}, "notes_on_the_results": {"notes": ["The conductivity would be 4% higher without four-phonon scattering, and unchanged in the relaxation-time approximation.", "Our own correction for the longest sound waves, which phono3py's mesh samples poorly, gives 15% of the conductivity.", "By the fitted force constants, the lowest optical mode at Γ is 186 cm⁻¹, moving the atoms mostly perpendicular to c, with 52% of its kinetic energy on Zn and 36% on Ge; and the lowest mode of the waves that double the cell, at q = (1/2, 1/2, 0), is 126 cm⁻¹, moving the atoms mostly perpendicular to c, with 94% of its kinetic energy on Zn. A mode can be low because its atoms are heavy, so these shares needn't show which atom is held most loosely.", "A separate calculation of its harmonic spectrum, by frozen waves, found no imaginary mode at its own wavevectors.", "The remaining notes are on the crystal's structure and ground state.", "Another structure of this formula, one from the Materials Project in space group P2_1, lies 67 meV per atom below the crystal."]}, "run_times": {"this_property": ["Drawing of randomly displaced supercells: 1 s on 4 vCPUs (AMD EPYC).", "r²SCAN single point, 144 runs: from 6 s (24 atoms, 12 k-points) to 26 s (40 atoms, 16 k-points) on 4 vCPUs (AMD EPYC), summing to 30 min.", "r²SCAN DFPT permittivity and Born charges with their ground state (8 atoms, 200 k-points, further k-points of its own for the field's response): 18 s on 4 vCPUs (AMD EPYC).", "phono3py and FourPhonon, phonon Boltzmann transport with three-phonon scattering and randomly sampled four-phonon processes, after a fit of force constants to given forces (8 atoms, 1,210 three-phonon q-points): 3.4 min on 16 vCPUs (AMD EPYC).", "Together these used 2.9 vCPU-hours."]}}